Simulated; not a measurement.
{"formula": "La4MgCo", "space_group": "F-43m", "property": "electric field gradients and quadrupole couplings", "method": {"name": "r²SCAN", "program": "dft", "known_error": "In our tests on 74 crystals, 83 quadrupole couplings of various elements lay typically 10% from the measured ones, and within 25% four times in five, though small ones can be far off."}, "notes": ["The gradients are for atoms at rest. Vzz is the tensor's principal value of largest size. A coupling is the size of eQVzz/h, for the isotope's tabulated quadrupole moment Q (Stone, IAEA, INDC(NDS)-0833, 2021). A site's number counts its element's sites in the structure's order.", "At La1, La2, La3 and Mg, a coarser mesh of k-points may change the gradient by up to a quarter, or by 0.04 × 10²¹ V/m² where it is small.", "The remaining notes are on the crystal's structure and ground state.", "r²SCAN puts the magnetic metals Cr, Fe and Co too low in energy beside many of their compounds, so one that has been made can seem unstable, most of all where that element is among its competing phases."], "values": {"sites": {"La1": {"Vzz_1e21_V_per_m2": -8.02, "asymmetry": 0.0, "isotope": "139La", "quadrupole_coupling_size_MHz": 39.9, "highest_NQR_line_MHz": 8.56}, "La2": {"Vzz_1e21_V_per_m2": -2.45, "asymmetry": 0.35, "isotope": "139La", "quadrupole_coupling_size_MHz": 12.2, "highest_NQR_line_MHz": 2.58}, "La3": {"Vzz_1e21_V_per_m2": 4.34, "asymmetry": 0.0, "isotope": "139La", "quadrupole_coupling_size_MHz": 21.6, "highest_NQR_line_MHz": 4.63}, "Mg": {"Vzz_1e21_V_per_m2": -0.09, "asymmetry": 0.0, "isotope": "25Mg", "quadrupole_coupling_size_MHz": 0.426, "highest_NQR_line_MHz": 0.128}, "Co": {"Vzz_1e21_V_per_m2": 4.94, "asymmetry": 0.0, "Vzz_axis": "along ⟨111⟩", "isotope": "59Co", "quadrupole_coupling_size_MHz": 50.1, "highest_NQR_line_MHz": 10.7}}}, "structure": {"cell": {"a": 14.185}, "sites": [["La", "16e", 0.0933, 0.0933, 0.0933], ["La", "24f", 0.3089, 0, 0], ["La", "24g", 0.5624, 0.25, 0.25], ["Mg", "16e", 0.3275, 0.3275, 0.3275], ["Co", "16e", 0.8898, 0.8898, 0.8898]], "relaxed_in": "r²SCAN", "starting_structure": "a calculated one from the Materials Project"}, "ground_state": {"method": "r²SCAN", "program": "dft", "energy_above_hull_meV_per_atom": 19, "magnetic_order": "none"}, "notes_on_the_results": {"notes": ["Among the atoms of Co, Vzz lies along 4 different directions.", "By Löwdin's projections, Co's d orbitals hold 7.96 electrons, and dxy + dx²−y² − (dxz + dyz)/2 − dz² is −0.02, with z along the axis of Vzz. These counts move charge from anions to cations, so they compare only between sites with like neighbours, and to about 0.03 electron. A positive imbalance makes Vzz more positive, but uneven p orbitals, which aren't counted, often outweigh it."]}, "run_times": {"this_property": ["r²SCAN single point with electric field gradients (24 atoms, 7×7×7 k-mesh): 41 s on 16 vCPUs (AMD EPYC).", "r²SCAN single point with electric field gradients (24 atoms, 5×5×5 k-mesh): 47 s on 4 vCPUs (AMD EPYC).", "r²SCAN single point (24 atoms, 5×5×5 k-mesh): 71 s on 4 vCPUs (AMD EPYC).", "Together these used 19 vCPU-minutes."]}}